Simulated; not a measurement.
{"formula": "Na2LaCeF8", "space_group": "I-4m2", "property": "magnetic ground state among collinear orders", "method": {"name": "r²SCAN+U (U = 1 eV on Ce)", "program": "dft", "known_error": "On oxides and halides of Ce and uranium we have tested it on only two measured magnets, which are too few to give its error."}, "notes": ["The moments are spins alone, and a site's is that within a sphere whose radius is about 0.4 of its atom's shortest bond.", "The electrons with a U may settle in several states, and this is the lowest that a search found in this cell. The moment on Ce is the spin alone, without the orbital moment, which opposes the spin and is usually larger.", "In our tests on UO₂, CeO₂ and CeF₃, the gap in r²SCAN+U was about 1 to 3 eV too narrow (against the measured gaps in Chen and Kaltsoyannis, J. Phys. Chem. C 126, 11426, 2022; Lukens et al., Chemical Science, 2023; and Itoh et al., Journal of Luminescence, 2009)."], "caution": "Some of these results are doubtful; see the notes after them.", "structure": {"cell": {"a": 5.617, "c": 11.304}, "sites": [["Na", "2a", 0, 0, 0], ["Na", "2c", 0, 0.5, 0.25], ["La", "2b", 0, 0, 0.5], ["Ce", "2d", 0, 0.5, 0.75], ["F", "16j", 0.2417, 0.2513, 0.6257]], "relaxed_in": "r²SCAN+U (U = 1 eV on Ce)", "starting_structure": "a calculated one from the Alexandria database"}, "values": {"magnetic_order": "ferromagnetic", "kind_of_order_is_decided_in_this_method": false, "net_moment_μB_per_formula_unit": 1.0, "magnetisation_T": 0.065, "site_moments_μB": {"Ce": 0.95}, "list_of_orders": [{"order": "spins opposed in none of the Ce–Ce pairs at 5.62 Å and all at 6.91 Å", "energy_meV_per_magnetic_atom": -0.1}, {"order": "parallel spins", "energy_meV_per_magnetic_atom": 0}, {"order": "spins opposed in half of the Ce–Ce pairs at 5.62 Å and half at 6.91 Å", "energy_meV_per_magnetic_atom": 0.0}, {"order": "spins opposed in all of the Ce–Ce pairs at 5.62 Å and half at 6.91 Å", "energy_meV_per_magnetic_atom": 0.0}]}, "ground_state": {"method": "r²SCAN+U", "program": "dft", "energy_above_hull_meV_per_atom": 27}, "notes_on_the_results": {"notes": ["By their coarse meshes of k-points, the list's energies can be several meV off.", "The lowest orders that were compared lie within 1 meV per magnetic atom of each other, so in this method the crystal would order only below about 10 K, if at all, unless other pairs of spins couple more strongly.", "The magnetic order is undecided, since the lowest states are too close to rank with confidence. One of them has opposed spins and no net moment, and the values are for another.", "This is the lowest state found from five collinear starts. The list's distances and energies, per Ce, are from rougher runs with fewer k-points, on the structure relaxed from parallel spins. With the full k-points, and relaxed only where that promised a gain, the best other state lies within 0.1 meV per Ce of it. The list leaves out the state without moments, which lies at +985."]}}